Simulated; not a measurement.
{"material": "amorphous Y₀.₇B₀.₃O₁.₅ on GaN", "family": "amorphous insulators on GaN and silicon carbide", "design": {"channel": "GaN", "host": "Y", "guest": "B", "share": 0.3, "nitrogen": 0}, "what": "one periodic stack of amorphous Y₀.₇B₀.₃O₁.₅ and GaN(0001), with two interfaces", "formula": "Ga120Y31B13H18N120O75", "method": "Quenched from the melt with the learned potential PET-MAD, and partly relaxed in r²SCAN with the channel's inner planes held. The barriers use this stack's line-up, HSE06 edges for the channel, and dielectric-dependent PBE0 edges for the vibrating glass. The channel is two mirrored halves, whose backs are capped with hydrogen and face each other across a gap.", "check_against_measurements": {"summary": "Barriers for holes were compared with 18 photoemission values from three groups, mostly of simple oxides on GaN. A change of insulator within one group's values was 0.63 eV off, against 1.03 eV for predicting no change, but among the metal oxides alone it was hardly better than predicting no change. Barriers for electrons failed the same check (1.6 eV off, no better than no change), and oxynitrides, the interface's own dipole and the other properties are unchecked.", "properties": {"barrier for holes": {"bar": "missed, with an error in a change of 0.63 eV, where 0.5 was allowed and predicting no change gives 1.03", "least_change_taken_as_resolved": "0.65 eV"}}, "failed": {"barrier for electrons": "an error in a change of 1.63 eV, against a bar of 0.50 and 1.60 for predicting no change"}}, "known_limit": "Against 12 measured cases on GaN and SiC, ten of this method's conduction edges were within about 0.8 eV, as often high as low. MgO's was about 3 eV too low, and that of an oxide of Al and Ti 1.5 eV too high. So a change in the barrier for electrons between insulators was no better than predicting none.", "caveats": ["By our own rule, a cell is partly crystallised if its cations' strongest Bragg peak is over half a perfect crystal's. Glassy ones have 0.15 to 0.4 of it, and some lie between.", "The hybrid's gaps of these glasses can miss those of real films by about 2 eV either way. Silica's is 9.9 eV against a measured 8.9 (Afanas'ev and Stesmans, 2000), and MgO's barriers on GaN are 2.3 eV for holes and 0.1 for electrons, against a measured 1.2 and 2.8 (Supardan and colleagues, 2019)."], "quench_ps": 13.8, "partly_crystallised": false, "strongest_bragg_peak_of_the_cations": 0.229, "barriers_ev": {"electrons": 2.687, "holes": 0.651}, "r2scan_gap_at_one_k_point_ev": 1.967, "largest_force_left_ev_angstrom": 0.134, "structure_from_learned_potential": {"lattice_angstrom": [[9.567, 5.524, 0.0], [-9.567, 5.524, 0.0], [0.0, 0.0, 45.729]], "sites_fractional": [["Ga", 0.0012, 0.5033, 0.609], ["Ga", 0.1687, 0.8298, 0.6116], ["Ga", 0.001, 0.0012, 0.6119], ["Ga", 0.1682, 0.3381, 0.6115], ["Ga", 0.3345, 0.6626, 0.612], ["Ga", 0.3343, 0.168, 0.6159], ["Ga", 0.4923, 0.4982, 0.6147], ["Ga", 0.6679, 0.834, 0.6119], ["Ga", 0.5066, 0.9997, 0.6166], ["Ga", 0.6674, 0.3367, 0.616], ["Ga", 0.8322, 0.6659, 0.6117], ["Ga", 0.839, 0.1728, 0.6159], ["N", 0.1715, 0.6677, 0.5975], ["N", 0.3378, 0.0004, 0.6015], ["N", 0.1671, 0.1678, 0.6], ["N", 0.3341, 0.5, 0.597], ["N", 0.5013, 0.8332, 0.5997], ["N", 0.5003, 0.3345, 0.601], ["N", 0.6627, 0.6636, 0.5997], ["N", 0.8346, 0.0042, 0.5994], ["N", 0.6691, 0.1698, 0.6018], ["N", 0.8303, 0.5001, 0.5989], ["N", 0.0024, 0.833, 0.5988], ["N", 0.9987, 0.3342, 0.5986], ["Ga", 0.1681, 0.6672, 0.5555], ["Ga", 0.3351, 0.0009, 0.5578], ["Ga", 0.1674, 0.167, 0.5569], ["Ga", 0.334, 0.5002, 0.5557], ["Ga", 0.5, 0.8337, 0.5568], ["Ga", 0.5002, 0.3337, 0.5578], ["Ga", 0.665, 0.6655, 0.5568], ["Ga", 0.8335, 0.0013, 0.5567], ["Ga", 0.6671, 0.1673, 0.5581], ["Ga", 0.8315, 0.4993, 0.5562], ["Ga", 0.0004, 0.8332, 0.5562], ["Ga", 0.9994, 0.3322, 0.5562], ["N", 0.0, 0.5, 0.5428], ["N", 0.1667, 0.8333, 0.5428], ["N", 0.0, 0.0, 0.5428], ["N", 0.1667, 0.3333, 0.5428], ["N", 0.3333, 0.6667, 0.5428], ["N", 0.3333, 0.1667, 0.5428], ["N", 0.5, 0.5, 0.5428], ["N", 0.6667, 0.8333, 0.5428], ["N", 0.5, 0.0, 0.5428], ["N", 0.6667, 0.3333, 0.5428], ["N", 0.8333, 0.6667, 0.5428], ["N", 0.8333, 0.1667, 0.5428], ["Ga", 0.0, 0.5, 0.5], ["Ga", 0.1667, 0.8333, 0.5], ["Ga", 0.0, 0.0, 0.5], ["Ga", 0.1667, 0.3333, 0.5], ["Ga", 0.3333, 0.6667, 0.5], ["Ga", 0.3333, 0.1667, 0.5], ["Ga", 0.5, 0.5, 0.5], ["Ga", 0.6667, 0.8333, 0.5], ["Ga", 0.5, 0.0, 0.5], ["Ga", 0.6667, 0.3333, 0.5], ["Ga", 0.8333, 0.6667, 0.5], ["Ga", 0.8333, 0.1667, 0.5], ["N", 0.1667, 0.6667, 0.486], ["N", 0.3333, 1.0, 0.486], ["N", 0.1667, 0.1667, 0.486], ["N", 0.3333, 0.5, 0.486], ["N", 0.5, 0.8333, 0.486], ["N", 0.5, 0.3333, 0.486], ["N", 0.6667, 0.6667, 0.486], ["N", 0.8333, 1.0, 0.486], ["N", 0.6667, 0.1667, 0.486], ["N", 0.8333, 0.5, 0.486], ["N", 0.0, 0.8333, 0.486], ["N", 1.0, 0.3333, 0.486], ["Ga", 0.1667, 0.6667, 0.4432], ["Ga", 0.3333, 1.0, 0.4432], ["Ga", 0.1667, 0.1667, 0.4432], ["Ga", 0.3333, 0.5, 0.4432], ["Ga", 0.5, 0.8333, 0.4432], ["Ga", 0.5, 0.3333, 0.4432], ["Ga", 0.6667, 0.6667, 0.4432], ["Ga", 0.8333, 1.0, 0.4432], ["Ga", 0.6667, 0.1667, 0.4432], ["Ga", 0.8333, 0.5, 0.4432], ["Ga", 0.0, 0.8333, 0.4432], ["Ga", 1.0, 0.3333, 0.4432], ["N", 0.0, 0.5, 0.4292], ["N", 0.1667, 0.8333, 0.4292], ["N", 0.0, 0.0, 0.4292], ["N", 0.1667, 0.3333, 0.4292], ["N", 0.3333, 0.6667, 0.4292], ["N", 0.3333, 0.1667, 0.4292], ["N", 0.5, 0.5, 0.4292], ["N", 0.6667, 0.8333, 0.4292], ["N", 0.5, 0.0, 0.4292], ["N", 0.6667, 0.3333, 0.4292], ["N", 0.8333, 0.6667, 0.4292], ["N", 0.8333, 0.1667, 0.4292], ["Ga", 0.0, 0.5, 0.3864], ["Ga", 0.1667, 0.8333, 0.3864], ["Ga", 0.0, 0.0, 0.3864], ["Ga", 0.1667, 0.3333, 0.3864], ["Ga", 0.3333, 0.6667, 0.3864], ["Ga", 0.3333, 0.1667, 0.3864], ["Ga", 0.5, 0.5, 0.3864], ["Ga", 0.6667, 0.8333, 0.3864], ["Ga", 0.5, 0.0, 0.3864], ["Ga", 0.6667, 0.3333, 0.3864], ["Ga", 0.8333, 0.6667, 0.3864], ["Ga", 0.8333, 0.1667, 0.3864], ["N", 0.1667, 0.6667, 0.3724], ["N", 0.3333, 1.0, 0.3724], ["N", 0.1667, 0.1667, 0.3724], ["N", 0.3333, 0.5, 0.3724], ["N", 0.5, 0.8333, 0.3724], ["N", 0.5, 0.3333, 0.3724], ["N", 0.6667, 0.6667, 0.3724], ["N", 0.8333, 1.0, 0.3724], ["N", 0.6667, 0.1667, 0.3724], ["N", 0.8333, 0.5, 0.3724], ["N", 0.0, 0.8333, 0.3724], ["N", 1.0, 0.3333, 0.3724], ["H", 0.3333, 1.0, 0.3501], ["H", 0.1667, 0.1667, 0.3501], ["H", 0.3333, 0.5, 0.3501], ["H", 0.5, 0.8333, 0.3501], ["H", 0.6667, 0.6667, 0.3501], ["H", 0.6667, 0.1667, 0.3501], ["H", 0.8333, 0.5, 0.3501], ["H", 0.0, 0.8333, 0.3501], ["H", 1.0, 0.3333, 0.3501], ["Ga", 0.9981, 0.5, 0.0039], ["Ga", 0.165, 0.836, 0.0074], ["Ga", 0.0018, 0.0058, 0.9987], ["Ga", 0.1605, 0.3351, 0.0003], ["Ga", 0.3328, 0.6741, 0.9992], ["Ga", 0.3348, 0.1705, 0.9982], ["Ga", 0.4915, 0.5007, 0.9969], ["Ga", 0.6606, 0.8327, 0.0008], ["Ga", 0.5023, 0.0044, 0.0001], ["Ga", 0.6681, 0.3405, 0.9989], ["Ga", 0.8262, 0.6671, 0.9973], ["Ga", 0.8333, 0.1762, 0.0019], ["N", 0.1651, 0.6697, 0.0151], ["N", 0.3329, 0.0034, 0.0139], ["N", 0.1682, 0.1706, 0.0132], ["N", 0.3272, 0.5033, 0.0133], ["N", 0.4974, 0.8369, 0.0149], ["N", 0.4984, 0.3374, 0.0128], ["N", 0.6617, 0.6658, 0.0134], ["N", 0.8324, 0.0037, 0.0129], ["N", 0.6657, 0.1728, 0.0145], ["N", 0.8328, 0.5065, 0.0143], ["N", 0.9957, 0.8351, 0.0127], ["N", 0.9994, 0.3349, 0.0168], ["Ga", 0.1674, 0.6658, 0.058], ["Ga", 0.3355, 0.0026, 0.0573], ["Ga", 0.1674, 0.1675, 0.0562], ["Ga", 0.3332, 0.5004, 0.0561], ["Ga", 0.4997, 0.8336, 0.057], ["Ga", 0.5001, 0.3346, 0.0558], ["Ga", 0.6654, 0.6656, 0.056], ["Ga", 0.8332, 0.0005, 0.0563], ["Ga", 0.6668, 0.168, 0.0569], ["Ga", 0.8322, 0.5007, 0.0567], ["Ga", 0.9969, 0.833, 0.057], ["Ga", 0.0004, 0.3328, 0.0582], ["N", 0.0, 0.5, 0.0708], ["N", 0.1667, 0.8333, 0.0708], ["N", 0.0, 0.0, 0.0708], ["N", 0.1667, 0.3333, 0.0708], ["N", 0.3333, 0.6667, 0.0708], ["N", 0.3333, 0.1667, 0.0708], ["N", 0.5, 0.5, 0.0708], ["N", 0.6667, 0.8333, 0.0708], ["N", 0.5, 0.0, 0.0708], ["N", 0.6667, 0.3333, 0.0708], ["N", 0.8333, 0.6667, 0.0708], ["N", 0.8333, 0.1667, 0.0708], ["Ga", 0.0, 0.5, 0.1136], ["Ga", 0.1667, 0.8333, 0.1136], ["Ga", 0.0, 0.0, 0.1136], ["Ga", 0.1667, 0.3333, 0.1136], ["Ga", 0.3333, 0.6667, 0.1136], ["Ga", 0.3333, 0.1667, 0.1136], ["Ga", 0.5, 0.5, 0.1136], ["Ga", 0.6667, 0.8333, 0.1136], ["Ga", 0.5, 0.0, 0.1136], ["Ga", 0.6667, 0.3333, 0.1136], ["Ga", 0.8333, 0.6667, 0.1136], ["Ga", 0.8333, 0.1667, 0.1136], ["N", 0.1667, 0.6667, 0.1276], ["N", 0.3333, 1.0, 0.1276], ["N", 0.1667, 0.1667, 0.1276], ["N", 0.3333, 0.5, 0.1276], ["N", 0.5, 0.8333, 0.1276], ["N", 0.5, 0.3333, 0.1276], ["N", 0.6667, 0.6667, 0.1276], ["N", 0.8333, 1.0, 0.1276], ["N", 0.6667, 0.1667, 0.1276], ["N", 0.8333, 0.5, 0.1276], ["N", 0.0, 0.8333, 0.1276], ["N", 1.0, 0.3333, 0.1276], ["Ga", 0.1667, 0.6667, 0.1704], ["Ga", 0.3333, 1.0, 0.1704], ["Ga", 0.1667, 0.1667, 0.1704], ["Ga", 0.3333, 0.5, 0.1704], ["Ga", 0.5, 0.8333, 0.1704], ["Ga", 0.5, 0.3333, 0.1704], ["Ga", 0.6667, 0.6667, 0.1704], ["Ga", 0.8333, 1.0, 0.1704], ["Ga", 0.6667, 0.1667, 0.1704], ["Ga", 0.8333, 0.5, 0.1704], ["Ga", 0.0, 0.8333, 0.1704], ["Ga", 1.0, 0.3333, 0.1704], ["N", 0.0, 0.5, 0.1844], ["N", 0.1667, 0.8333, 0.1844], ["N", 0.0, 0.0, 0.1844], ["N", 0.1667, 0.3333, 0.1844], ["N", 0.3333, 0.6667, 0.1844], ["N", 0.3333, 0.1667, 0.1844], ["N", 0.5, 0.5, 0.1844], ["N", 0.6667, 0.8333, 0.1844], ["N", 0.5, 0.0, 0.1844], ["N", 0.6667, 0.3333, 0.1844], ["N", 0.8333, 0.6667, 0.1844], ["N", 0.8333, 0.1667, 0.1844], ["Ga", 0.0, 0.5, 0.2272], ["Ga", 0.1667, 0.8333, 0.2272], ["Ga", 0.0, 0.0, 0.2272], ["Ga", 0.1667, 0.3333, 0.2272], ["Ga", 0.3333, 0.6667, 0.2272], ["Ga", 0.3333, 0.1667, 0.2272], ["Ga", 0.5, 0.5, 0.2272], ["Ga", 0.6667, 0.8333, 0.2272], ["Ga", 0.5, 0.0, 0.2272], ["Ga", 0.6667, 0.3333, 0.2272], ["Ga", 0.8333, 0.6667, 0.2272], ["Ga", 0.8333, 0.1667, 0.2272], ["N", 0.1667, 0.6667, 0.2412], ["N", 0.3333, 1.0, 0.2412], ["N", 0.1667, 0.1667, 0.2412], ["N", 0.3333, 0.5, 0.2412], ["N", 0.5, 0.8333, 0.2412], ["N", 0.5, 0.3333, 0.2412], ["N", 0.6667, 0.6667, 0.2412], ["N", 0.8333, 1.0, 0.2412], ["N", 0.6667, 0.1667, 0.2412], ["N", 0.8333, 0.5, 0.2412], ["N", 0.0, 0.8333, 0.2412], ["N", 1.0, 0.3333, 0.2412], ["H", 0.3333, 1.0, 0.2635], ["H", 0.1667, 0.1667, 0.2635], ["H", 0.3333, 0.5, 0.2635], ["H", 0.5, 0.8333, 0.2635], ["H", 0.6667, 0.6667, 0.2635], ["H", 0.6667, 0.1667, 0.2635], ["H", 0.8333, 0.5, 0.2635], ["H", 0.0, 0.8333, 0.2635], ["H", 1.0, 0.3333, 0.2635], ["O", 0.5122, 0.7208, 0.7536], ["Y", 0.877, 0.394, 0.7508], ["Y", 0.8661, 0.5211, 0.9323], ["O", 0.1624, 0.7897, 0.6527], ["O", 0.2023, 0.1683, 0.7103], ["O", 0.8964, 0.7521, 0.8315], ["O", 0.2809, 0.5334, 0.8002], ["O", 0.9872, 0.527, 0.8618], ["O", 0.1102, 0.3804, 0.8456], ["O", 0.4466, 0.4224, 0.7381], ["O", 0.145, 0.0543, 0.8268], ["Y", 0.9282, 0.3071, 0.8749], ["O", 0.5316, 0.0302, 0.9008], ["Y", 0.0513, 0.1156, 0.7463], ["O", 0.2901, 0.482, 0.694], ["O", 0.9043, 0.9867, 0.858], ["O", 0.6835, 0.3557, 0.9592], ["O", 0.5513, 0.8996, 0.7161], ["O", 0.9624, 0.1377, 0.8999], ["Y", 0.6287, 0.6531, 0.9295], ["B", 0.8396, 0.8326, 0.6544], ["O", 0.0207, 0.8141, 0.7107], ["O", 0.004, 0.4759, 0.9644], ["O", 0.5335, 0.9732, 0.6557], ["B", 0.0735, 0.6121, 0.8839], ["Y", 0.4969, 0.1009, 0.7379], ["O", 0.3324, 0.6404, 0.6524], ["Y", 0.1795, 0.2715, 0.8168], ["O", 0.0325, 0.6927, 0.8991], ["Y", 0.5017, 0.7253, 0.8033], ["O", 0.3374, 0.1611, 0.958], ["O", 0.827, 0.8553, 0.7562], ["O", 0.6995, 0.9231, 0.8119], ["Y", 0.1581, 0.991, 0.6839], ["O", 0.0798, 0.0139, 0.8931], ["O", 0.6758, 0.3705, 0.6557], ["B", 0.6835, 0.33, 0.6841], ["Y", 0.4903, 0.8563, 0.9294], ["O", 0.2786, 0.3629, 0.9001], ["O", 0.0944, 0.5817, 0.7636], ["O", 0.8818, 0.3694, 0.7985], ["O", 0.3218, 0.9569, 0.8542], ["O", 0.9823, 0.1467, 0.7915], ["O", 0.404, 0.7931, 0.8432], ["B", 0.8152, 0.8604, 0.7264], ["O", 0.9902, 0.376, 0.921], ["O", 0.7397, 0.1453, 0.8532], ["O", 0.8724, 0.9896, 0.7126], ["O", 0.371, 0.366, 0.8534], ["Y", 0.1603, 0.8024, 0.7451], ["O", 0.3291, 0.7187, 0.728], ["B", 0.0916, 0.6525, 0.6638], ["O", 0.7226, 0.3389, 0.9005], ["Y", 0.2467, 0.5201, 0.9319], ["Y", 0.6857, 0.59, 0.8391], ["O", 0.8298, 0.7034, 0.6524], ["O", 0.5312, 0.1232, 0.814], ["O", 0.4371, 0.4885, 0.6537], ["Y", 0.243, 0.5037, 0.748], ["O", 0.6522, 0.3892, 0.8559], ["O", 0.8135, 0.6601, 0.9571], ["Y", 0.9186, 0.9292, 0.8038], ["Y", 0.7234, 0.0066, 0.6823], ["Y", 0.308, 0.0364, 0.7995], ["O", 0.441, 0.6492, 0.9081], ["Y", 0.0803, 0.5348, 0.8136], ["O", 0.2509, 0.2997, 0.7686], ["O", 0.6971, 0.8738, 0.9071], ["O", 0.8015, 0.5433, 0.7416], ["O", 0.8657, 0.189, 0.6562], ["O", 0.0096, 0.0199, 0.9585], ["O", 0.7043, 0.1747, 0.7545], ["O", 0.5651, 0.2731, 0.7011], ["O", 0.313, 0.9562, 0.7073], ["O", 0.3591, 0.9304, 0.767], ["Y", 0.5266, 0.1872, 0.9324], ["O", 0.119, 0.3265, 0.9593], ["B", 0.3731, 0.3111, 0.7572], ["Y", 0.391, 0.3311, 0.6902], ["O", 0.1854, 0.7693, 0.8252], ["B", 0.3537, 0.3193, 0.8818], ["B", 0.3081, 0.8374, 0.8413], ["O", 0.8613, 0.2149, 0.9612], ["Y", 0.0794, 0.8683, 0.8588], ["O", 0.036, 0.334, 0.7299], ["B", 0.3138, 0.5039, 0.663], ["Y", 0.7362, 0.1434, 0.8014], ["Y", 0.3413, 0.5605, 0.8647], ["B", 0.9828, 0.3437, 0.9512], ["O", 0.1808, 0.3853, 0.6501], ["O", 0.7208, 0.8451, 0.6525], ["O", 0.1951, 0.6107, 0.8908], ["Y", 0.5385, 0.152, 0.8603], ["O", 0.4143, 0.2182, 0.7647], ["Y", 0.8581, 0.6216, 0.6979], ["O", 0.1097, 0.9598, 0.7695], ["O", 0.5153, 0.0207, 0.9606], ["O", 0.8148, 0.3728, 0.6963], ["Y", 0.3579, 0.8145, 0.6837], ["B", 0.6921, 0.4256, 0.8841], ["Y", 0.1867, 0.1709, 0.9295], ["O", 0.315, 0.1607, 0.6551], ["O", 0.6095, 0.6041, 0.7974], ["Y", 0.6719, 0.9194, 0.8615], ["O", 0.1052, 0.6304, 0.6925], ["O", 0.3229, 0.7007, 0.96], ["Y", 0.8339, 0.0218, 0.9394], ["O", 0.3982, 0.2337, 0.8943], ["O", 0.7388, 0.737, 0.7106], ["O", 0.0045, 0.5342, 0.6487], ["O", 0.9696, 0.9524, 0.6525], ["O", 0.5625, 0.6852, 0.8502], ["B", 0.4702, 0.7847, 0.7339], ["Y", 0.0288, 0.3805, 0.6833], ["Y", 0.6526, 0.6099, 0.7525], ["O", 0.7058, 0.5459, 0.8967], ["O", 0.4614, 0.5076, 0.9578], ["O", 0.6529, 0.8371, 0.9607], ["B", 0.9805, 0.0443, 0.8826]]}, "structure_after_r2scan": {"lattice_angstrom": [[9.567, 5.524, 0.0], [-9.567, 5.524, 0.0], [0.0, 0.0, 45.729]], "sites_fractional": [["Ga", 0.0015, 0.5008, 0.6093], ["Ga", 0.1696, 0.8269, 0.6119], ["Ga", 0.002, 0.9987, 0.6121], ["Ga", 0.169, 0.3353, 0.6117], ["Ga", 0.3354, 0.6595, 0.6122], ["Ga", 0.335, 0.1648, 0.6158], ["Ga", 0.4936, 0.4957, 0.6148], ["Ga", 0.6691, 0.8313, 0.6124], ["Ga", 0.5077, 0.9965, 0.6171], ["Ga", 0.668, 0.3339, 0.6164], ["Ga", 0.8332, 0.6634, 0.6119], ["Ga", 0.8399, 0.1697, 0.6161], ["N", 0.1722, 0.6649, 0.5976], ["N", 0.3388, 0.9973, 0.6015], ["N", 0.1676, 0.1651, 0.6], ["N", 0.335, 0.4974, 0.597], ["N", 0.5024, 0.8302, 0.5999], ["N", 0.5013, 0.3321, 0.601], ["N", 0.6641, 0.6616, 0.5998], ["N", 0.8355, 0.0014, 0.5995], ["N", 0.6699, 0.1674, 0.6021], ["N", 0.8309, 0.4977, 0.599], ["N", 0.0036, 0.8307, 0.5989], ["N", 0.9996, 0.3322, 0.5987], ["Ga", 0.1682, 0.6669, 0.5557], ["Ga", 0.3352, 0.0005, 0.5579], ["Ga", 0.1674, 0.1667, 0.557], ["Ga", 0.3341, 0.5, 0.5558], ["Ga", 0.5002, 0.8335, 0.5571], ["Ga", 0.5004, 0.3335, 0.558], ["Ga", 0.6651, 0.6653, 0.5569], ["Ga", 0.8336, 0.0011, 0.5569], ["Ga", 0.6671, 0.167, 0.5584], ["Ga", 0.8316, 0.4991, 0.5565], ["Ga", 0.0006, 0.833, 0.5563], ["Ga", 0.9994, 0.332, 0.5564], ["N", 0.0, 0.5, 0.5428], ["N", 0.1667, 0.8333, 0.5428], ["N", 0.0, 0.0, 0.5428], ["N", 0.1667, 0.3333, 0.5428], ["N", 0.3333, 0.6667, 0.5428], ["N", 0.3333, 0.1667, 0.5428], ["N", 0.5, 0.5, 0.5428], ["N", 0.6667, 0.8333, 0.5428], ["N", 0.5, 0.0, 0.5428], ["N", 0.6667, 0.3333, 0.5428], ["N", 0.8333, 0.6667, 0.5428], ["N", 0.8333, 0.1667, 0.5428], ["Ga", 0.0, 0.5, 0.5], ["Ga", 0.1667, 0.8333, 0.5], ["Ga", 0.0, 0.0, 0.5], ["Ga", 0.1667, 0.3333, 0.5], ["Ga", 0.3333, 0.6667, 0.5], ["Ga", 0.3333, 0.1667, 0.5], ["Ga", 0.5, 0.5, 0.5], ["Ga", 0.6667, 0.8333, 0.5], ["Ga", 0.5, 0.0, 0.5], ["Ga", 0.6667, 0.3333, 0.5], ["Ga", 0.8333, 0.6667, 0.5], ["Ga", 0.8333, 0.1667, 0.5], ["N", 0.1667, 0.6667, 0.486], ["N", 0.3333, 1.0, 0.486], ["N", 0.1667, 0.1667, 0.486], ["N", 0.3333, 0.5, 0.486], ["N", 0.5, 0.8333, 0.486], ["N", 0.5, 0.3333, 0.486], ["N", 0.6667, 0.6667, 0.486], ["N", 0.8333, 1.0, 0.486], ["N", 0.6667, 0.1667, 0.486], ["N", 0.8333, 0.5, 0.486], ["N", 0.0, 0.8333, 0.486], ["N", 1.0, 0.3333, 0.486], ["Ga", 0.1667, 0.6667, 0.4432], ["Ga", 0.3333, 1.0, 0.4432], ["Ga", 0.1667, 0.1667, 0.4432], ["Ga", 0.3333, 0.5, 0.4432], ["Ga", 0.5, 0.8333, 0.4432], ["Ga", 0.5, 0.3333, 0.4432], ["Ga", 0.6667, 0.6667, 0.4432], ["Ga", 0.8333, 1.0, 0.4432], ["Ga", 0.6667, 0.1667, 0.4432], ["Ga", 0.8333, 0.5, 0.4432], ["Ga", 0.0, 0.8333, 0.4432], ["Ga", 1.0, 0.3333, 0.4432], ["N", 0.0, 0.5, 0.4292], ["N", 0.1667, 0.8333, 0.4292], ["N", 0.0, 0.0, 0.4292], ["N", 0.1667, 0.3333, 0.4292], ["N", 0.3333, 0.6667, 0.4292], ["N", 0.3333, 0.1667, 0.4292], ["N", 0.5, 0.5, 0.4292], ["N", 0.6667, 0.8333, 0.4292], ["N", 0.5, 0.0, 0.4292], ["N", 0.6667, 0.3333, 0.4292], ["N", 0.8333, 0.6667, 0.4292], ["N", 0.8333, 0.1667, 0.4292], ["Ga", 0.0, 0.5, 0.3864], ["Ga", 0.1667, 0.8333, 0.3864], ["Ga", 0.0, 0.0, 0.3864], ["Ga", 0.1667, 0.3333, 0.3864], ["Ga", 0.3333, 0.6667, 0.3864], ["Ga", 0.3333, 0.1667, 0.3864], ["Ga", 0.5, 0.5, 0.3864], ["Ga", 0.6667, 0.8333, 0.3864], ["Ga", 0.5, 0.0, 0.3864], ["Ga", 0.6667, 0.3333, 0.3864], ["Ga", 0.8333, 0.6667, 0.3864], ["Ga", 0.8333, 0.1667, 0.3864], ["N", 0.1667, 0.6667, 0.3724], ["N", 0.3333, 1.0, 0.3724], ["N", 0.1667, 0.1667, 0.3724], ["N", 0.3333, 0.5, 0.3724], ["N", 0.5, 0.8333, 0.3724], ["N", 0.5, 0.3333, 0.3724], ["N", 0.6667, 0.6667, 0.3724], ["N", 0.8333, 1.0, 0.3724], ["N", 0.6667, 0.1667, 0.3724], ["N", 0.8333, 0.5, 0.3724], ["N", 0.0, 0.8333, 0.3724], ["N", 1.0, 0.3333, 0.3724], ["H", 0.3333, 1.0, 0.3501], ["H", 0.1667, 0.1667, 0.3501], ["H", 0.3333, 0.5, 0.3501], ["H", 0.5, 0.8333, 0.3501], ["H", 0.6667, 0.6667, 0.3501], ["H", 0.6667, 0.1667, 0.3501], ["H", 0.8333, 0.5, 0.3501], ["H", 0.0, 0.8333, 0.3501], ["H", 1.0, 0.3333, 0.3501], ["Ga", 0.9984, 0.4984, 0.0033], ["Ga", 0.1659, 0.8352, 0.007], ["Ga", 0.002, 0.0044, 0.9987], ["Ga", 0.161, 0.3337, 0.0004], ["Ga", 0.3331, 0.6722, 0.9989], ["Ga", 0.3353, 0.1691, 0.9983], ["Ga", 0.4924, 0.4999, 0.9969], ["Ga", 0.6614, 0.8312, 0.0007], ["Ga", 0.5029, 0.0025, 0.0], ["Ga", 0.6681, 0.3387, 0.9988], ["Ga", 0.8271, 0.665, 0.997], ["Ga", 0.8334, 0.1746, 0.002], ["N", 0.1655, 0.6684, 0.0148], ["N", 0.3338, 0.0023, 0.014], ["N", 0.1686, 0.1694, 0.0133], ["N", 0.3279, 0.5021, 0.0133], ["N", 0.4978, 0.835, 0.0148], ["N", 0.499, 0.3364, 0.0129], ["N", 0.663, 0.6646, 0.0133], ["N", 0.8328, 0.0026, 0.013], ["N", 0.666, 0.1713, 0.0146], ["N", 0.8335, 0.5048, 0.0141], ["N", 0.9963, 0.8339, 0.0127], ["N", 0.9997, 0.3339, 0.0168], ["Ga", 0.1673, 0.6656, 0.0577], ["Ga", 0.3355, 0.0025, 0.0572], ["Ga", 0.1674, 0.1675, 0.0561], ["Ga", 0.3332, 0.5003, 0.0559], ["Ga", 0.4997, 0.8334, 0.0568], ["Ga", 0.5002, 0.3346, 0.0556], ["Ga", 0.6656, 0.6654, 0.0558], ["Ga", 0.8331, 0.0003, 0.0562], ["Ga", 0.6667, 0.168, 0.0567], ["Ga", 0.8322, 0.5006, 0.0565], ["Ga", 0.9968, 0.8328, 0.0567], ["Ga", 0.0004, 0.3329, 0.0581], ["N", 0.0, 0.5, 0.0708], ["N", 0.1667, 0.8333, 0.0708], ["N", 0.0, 0.0, 0.0708], ["N", 0.1667, 0.3333, 0.0708], ["N", 0.3333, 0.6667, 0.0708], ["N", 0.3333, 0.1667, 0.0708], ["N", 0.5, 0.5, 0.0708], ["N", 0.6667, 0.8333, 0.0708], ["N", 0.5, 0.0, 0.0708], ["N", 0.6667, 0.3333, 0.0708], ["N", 0.8333, 0.6667, 0.0708], ["N", 0.8333, 0.1667, 0.0708], ["Ga", 0.0, 0.5, 0.1136], ["Ga", 0.1667, 0.8333, 0.1136], ["Ga", 0.0, 0.0, 0.1136], ["Ga", 0.1667, 0.3333, 0.1136], ["Ga", 0.3333, 0.6667, 0.1136], ["Ga", 0.3333, 0.1667, 0.1136], ["Ga", 0.5, 0.5, 0.1136], ["Ga", 0.6667, 0.8333, 0.1136], ["Ga", 0.5, 0.0, 0.1136], ["Ga", 0.6667, 0.3333, 0.1136], ["Ga", 0.8333, 0.6667, 0.1136], ["Ga", 0.8333, 0.1667, 0.1136], ["N", 0.1667, 0.6667, 0.1276], ["N", 0.3333, 1.0, 0.1276], ["N", 0.1667, 0.1667, 0.1276], ["N", 0.3333, 0.5, 0.1276], ["N", 0.5, 0.8333, 0.1276], ["N", 0.5, 0.3333, 0.1276], ["N", 0.6667, 0.6667, 0.1276], ["N", 0.8333, 1.0, 0.1276], ["N", 0.6667, 0.1667, 0.1276], ["N", 0.8333, 0.5, 0.1276], ["N", 0.0, 0.8333, 0.1276], ["N", 1.0, 0.3333, 0.1276], ["Ga", 0.1667, 0.6667, 0.1704], ["Ga", 0.3333, 1.0, 0.1704], ["Ga", 0.1667, 0.1667, 0.1704], ["Ga", 0.3333, 0.5, 0.1704], ["Ga", 0.5, 0.8333, 0.1704], ["Ga", 0.5, 0.3333, 0.1704], ["Ga", 0.6667, 0.6667, 0.1704], ["Ga", 0.8333, 1.0, 0.1704], ["Ga", 0.6667, 0.1667, 0.1704], ["Ga", 0.8333, 0.5, 0.1704], ["Ga", 0.0, 0.8333, 0.1704], ["Ga", 1.0, 0.3333, 0.1704], ["N", 0.0, 0.5, 0.1844], ["N", 0.1667, 0.8333, 0.1844], ["N", 0.0, 0.0, 0.1844], ["N", 0.1667, 0.3333, 0.1844], ["N", 0.3333, 0.6667, 0.1844], ["N", 0.3333, 0.1667, 0.1844], ["N", 0.5, 0.5, 0.1844], ["N", 0.6667, 0.8333, 0.1844], ["N", 0.5, 0.0, 0.1844], ["N", 0.6667, 0.3333, 0.1844], ["N", 0.8333, 0.6667, 0.1844], ["N", 0.8333, 0.1667, 0.1844], ["Ga", 0.0, 0.5, 0.2272], ["Ga", 0.1667, 0.8333, 0.2272], ["Ga", 0.0, 0.0, 0.2272], ["Ga", 0.1667, 0.3333, 0.2272], ["Ga", 0.3333, 0.6667, 0.2272], ["Ga", 0.3333, 0.1667, 0.2272], ["Ga", 0.5, 0.5, 0.2272], ["Ga", 0.6667, 0.8333, 0.2272], ["Ga", 0.5, 0.0, 0.2272], ["Ga", 0.6667, 0.3333, 0.2272], ["Ga", 0.8333, 0.6667, 0.2272], ["Ga", 0.8333, 0.1667, 0.2272], ["N", 0.1667, 0.6667, 0.2412], ["N", 0.3333, 1.0, 0.2412], ["N", 0.1667, 0.1667, 0.2412], ["N", 0.3333, 0.5, 0.2412], ["N", 0.5, 0.8333, 0.2412], ["N", 0.5, 0.3333, 0.2412], ["N", 0.6667, 0.6667, 0.2412], ["N", 0.8333, 1.0, 0.2412], ["N", 0.6667, 0.1667, 0.2412], ["N", 0.8333, 0.5, 0.2412], ["N", 0.0, 0.8333, 0.2412], ["N", 1.0, 0.3333, 0.2412], ["H", 0.3333, 1.0, 0.2635], ["H", 0.1667, 0.1667, 0.2635], ["H", 0.3333, 0.5, 0.2635], ["H", 0.5, 0.8333, 0.2635], ["H", 0.6667, 0.6667, 0.2635], ["H", 0.6667, 0.1667, 0.2635], ["H", 0.8333, 0.5, 0.2635], ["H", 0.0, 0.8333, 0.2635], ["H", 1.0, 0.3333, 0.2635], ["O", 0.5151, 0.7114, 0.7534], ["Y", 0.8796, 0.3838, 0.7507], ["Y", 0.8646, 0.512, 0.9317], ["O", 0.1666, 0.785, 0.6529], ["O", 0.2074, 0.1608, 0.7104], ["O", 0.9014, 0.7398, 0.8305], ["O", 0.284, 0.5225, 0.8005], ["O", 0.9846, 0.5101, 0.8613], ["O", 0.1133, 0.3669, 0.8454], ["O", 0.4525, 0.4104, 0.7374], ["O", 0.149, 0.0441, 0.8266], ["Y", 0.9341, 0.2942, 0.8747], ["O", 0.5311, 0.0228, 0.9011], ["Y", 0.0551, 0.1066, 0.7461], ["O", 0.2939, 0.4756, 0.6942], ["O", 0.9075, 0.9666, 0.8588], ["O", 0.6821, 0.3502, 0.9592], ["O", 0.5537, 0.8918, 0.7163], ["O", 0.969, 0.1245, 0.8998], ["Y", 0.6323, 0.6489, 0.929], ["B", 0.8435, 0.8293, 0.6547], ["O", 0.0231, 0.8052, 0.7105], ["O", 0.0036, 0.4713, 0.9639], ["O", 0.5361, 0.9675, 0.6559], ["B", 0.0725, 0.5969, 0.8829], ["Y", 0.4995, 0.0906, 0.7381], ["O", 0.3321, 0.6331, 0.6525], ["Y", 0.1847, 0.2617, 0.8163], ["O", 0.0347, 0.6811, 0.8977], ["Y", 0.5065, 0.7141, 0.803], ["O", 0.3373, 0.1559, 0.9583], ["O", 0.831, 0.8445, 0.7557], ["O", 0.7061, 0.911, 0.8116], ["Y", 0.1609, 0.9829, 0.6841], ["O", 0.0853, 0.9993, 0.8934], ["O", 0.6788, 0.3683, 0.6562], ["B", 0.6861, 0.3214, 0.6842], ["Y", 0.4907, 0.8496, 0.9291], ["O", 0.2814, 0.3545, 0.9004], ["O", 0.0971, 0.5717, 0.7636], ["O", 0.8868, 0.3557, 0.7981], ["O", 0.3279, 0.9496, 0.8527], ["O", 0.9875, 0.1354, 0.7912], ["O", 0.4118, 0.7855, 0.843], ["B", 0.819, 0.85, 0.7259], ["O", 0.99, 0.364, 0.9209], ["O", 0.7449, 0.1324, 0.8533], ["O", 0.8751, 0.98, 0.7123], ["O", 0.3709, 0.3541, 0.8535], ["Y", 0.162, 0.7925, 0.7451], ["O", 0.3316, 0.7104, 0.7282], ["B", 0.0956, 0.6477, 0.664], ["O", 0.7198, 0.3282, 0.9007], ["Y", 0.2499, 0.5128, 0.9314], ["Y", 0.6907, 0.5786, 0.838], ["O", 0.8342, 0.7002, 0.6525], ["O", 0.5388, 0.1138, 0.8137], ["O", 0.4403, 0.4834, 0.6539], ["Y", 0.245, 0.4945, 0.7479], ["O", 0.6504, 0.3782, 0.856], ["O", 0.816, 0.6541, 0.9569], ["Y", 0.9253, 0.9169, 0.8028], ["Y", 0.7265, 0.0025, 0.6829], ["Y", 0.3148, 0.0283, 0.7998], ["O", 0.4432, 0.6434, 0.9075], ["Y", 0.0829, 0.5216, 0.8135], ["O", 0.2553, 0.2919, 0.7679], ["O", 0.6995, 0.867, 0.907], ["O", 0.8048, 0.5337, 0.7409], ["O", 0.8677, 0.183, 0.6563], ["O", 0.009, 0.0162, 0.9586], ["O", 0.7077, 0.1645, 0.7541], ["O", 0.567, 0.259, 0.7007], ["O", 0.3143, 0.9471, 0.7078], ["O", 0.3619, 0.9189, 0.7673], ["Y", 0.5262, 0.1802, 0.9325], ["O", 0.119, 0.3233, 0.9598], ["B", 0.3768, 0.3007, 0.7567], ["Y", 0.3945, 0.3227, 0.6897], ["O", 0.1872, 0.7518, 0.8268], ["B", 0.3553, 0.3092, 0.882], ["B", 0.314, 0.8273, 0.8411], ["O", 0.8622, 0.2097, 0.9617], ["Y", 0.0831, 0.8565, 0.8582], ["O", 0.0388, 0.3254, 0.7297], ["B", 0.3164, 0.4974, 0.6633], ["Y", 0.7411, 0.1306, 0.801], ["Y", 0.3449, 0.5495, 0.8643], ["B", 0.9858, 0.3383, 0.9514], ["O", 0.1834, 0.3769, 0.6504], ["O", 0.7247, 0.8422, 0.6526], ["O", 0.1934, 0.5943, 0.8901], ["Y", 0.5459, 0.1419, 0.8601], ["O", 0.4172, 0.208, 0.7651], ["Y", 0.8622, 0.6126, 0.6972], ["O", 0.1135, 0.9505, 0.7693], ["O", 0.5164, 0.0144, 0.9607], ["O", 0.8177, 0.3644, 0.6962], ["Y", 0.3612, 0.8073, 0.6842], ["B", 0.6896, 0.4148, 0.8842], ["Y", 0.1864, 0.1594, 0.9289], ["O", 0.3165, 0.1534, 0.655], ["O", 0.6121, 0.5917, 0.7966], ["Y", 0.6771, 0.9056, 0.8609], ["O", 0.1095, 0.6249, 0.6926], ["O", 0.3225, 0.694, 0.9596], ["Y", 0.8341, 0.0187, 0.939], ["O", 0.3994, 0.2243, 0.8947], ["O", 0.7429, 0.7271, 0.71], ["O", 0.0059, 0.5297, 0.649], ["O", 0.9736, 0.949, 0.6526], ["O", 0.5665, 0.6723, 0.8496], ["B", 0.4726, 0.7756, 0.734], ["Y", 0.0316, 0.3734, 0.6834], ["Y", 0.6555, 0.5996, 0.7517], ["O", 0.7044, 0.5356, 0.8967], ["O", 0.464, 0.5067, 0.9578], ["O", 0.6555, 0.8334, 0.9607], ["B", 0.985, 0.028, 0.8829]]}, "definitions": "The barrier for holes is the channel's valence edge less the insulator's, and that for electrons is the insulator's conduction edge less the channel's. By our own rule, the glass's valence edge passes over one filled level for every 20 anions, which in oxides usually puts it 0.2 to 0.7 eV under the highest, and with nitrogen can put it further. Its conduction edge passes over up to as many empty levels that are spread over fewer than ten atoms.", "run_times": ["r²SCAN and HSE06 on the channel's crystal (4 atoms): 11 s on 16 vCPUs (Intel Xeon).", "melt, quench and vibrations of the glass with PET-MAD, 6 runs (100 atoms): 1,463 to 1,581 s each on 4 vCPUs (AMD EPYC).", "r²SCAN relaxation of the glass in the DFT code, 6 runs (100 atoms): 143 to 268 s each on 16 vCPUs (AMD EPYC).", "levels of the glass in the DFT code, once with HSE06 and twice with dielectric-dependent PBE0, 6 runs (100 atoms): 179 to 656 s each on 16 vCPUs (AMD EPYC, Intel Xeon).", "melt and quench of the insulator on the channel with PET-MAD, 10 runs (287 atoms): 721 to 3,861 s each on 16 vCPUs (AMD EPYC, Intel Xeon).", "r²SCAN relaxation of the stack in the DFT code, 10 runs (377 atoms): 347 to 742 s each on 16 vCPUs (AMD EPYC, Intel Xeon)."]}